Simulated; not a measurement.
{"formula": "Rb3Fe2Cl9", "space_group": "P-3m1", "property": "band gap and magnetic moments under pressure", "method": {"name": "r²SCAN+U+rVV10 (U = 2.5 eV on Fe), from cells of slightly less and more volume with the shape and atoms relaxed, at 0 K", "program": "dft", "known_error": "In our tests of r²SCAN on nine mostly stiff crystals without moments, the gap's dE/d ln V was on average 1.0 eV from the measured one and its dE/dP 7 meV per GPa, though a soft crystal's error per GPa can be many times that, and those tests say nothing of a magnet's slopes."}, "notes": ["The remaining notes are on the crystal's structure and ground state.", "In our tests on five chlorides and bromides, the gap in r²SCAN with a U was up to 1.5 eV too narrow.", "r²SCAN+U+rVV10 can choose the wrong magnetic order, or give one to a crystal that really has none."], "caution": "Some of these results are doubtful; see the notes after them.", "values": {"gap_slope_with_pressure_meV_per_GPa": -9.2, "gap_slope_with_log_volume_eV": 0.23, "least_direct_gap_slope_with_log_volume_eV": 0.6, "log_moment_slope_with_log_volume": 0.05, "hydrostatic_bulk_modulus_GPa": 24.8}, "structure": {"cell": {"a": 6.925, "c": 8.572}, "sites": [["Rb", "1a", 0, 0, 0], ["Rb", "2d", "1/3", "2/3", 0.3412], ["Fe", "2d", "1/3", "2/3", 0.8162], ["Cl", "3e", 0.5, 0, 0], ["Cl", "6i", 0.1707, 0.8293, 0.678]], "relaxed_in": "r²SCAN+U+rVV10 (U = 2.5 eV on Fe)", "starting_structure": "a calculated one from the Alexandria database"}, "ground_state": {"method": "r²SCAN+U+rVV10", "program": "dft", "energy_above_hull_meV_per_atom": 0, "band_gap_eV": 2.2, "magnetic_order": "antiferromagnetic"}, "notes_on_the_results": {"notes": ["With 2% less and more volume (steps of 0.02 in ln V), and the shape and atoms relaxed, in the same magnetic order, the pressure changes by +0.53 and −0.46 GPa, which is a bulk modulus of 24.8 GPa. Each 1% of volume changes a by 0.30% and c by 0.39%.", "The r²SCAN+U+rVV10 gap changes by −5 meV when squeezed and by +4 meV when stretched, so dE/d ln V is 0.23 eV and dE/dP is −9.2 meV per GPa.", "The least direct gap changes by −13 meV when squeezed and by +11 meV when stretched, so its dE/d ln V is 0.60 eV and its dE/dP is −24.3 meV per GPa.", "The integral of the spin density's size, which is 0.69 μB per atom, changes by −0.11% when squeezed and by +0.10% when stretched, so d ln m/d ln V is 0.05.", "A slope of under 1 eV in the volume is within the method's error, so even its sign is unsure."]}, "run_times": {"this_property": ["r²SCAN+U+rVV10 relaxation in a fixed cell, 5 runs (14 atoms, 144 k-points, spin-polarised): from 27 s (1 step) to 63 s (4 steps) on 16 vCPUs (Intel Xeon), summing to 4.0 min.", "r²SCAN+U+rVV10 single point with band energies, 3 runs (14 atoms, 144 k-points, bands at 14 k-points, spin-polarised): 16 to 27 s each on 16 vCPUs (Intel Xeon), summing to 69 s.", "Together these used 82 vCPU-minutes."]}}